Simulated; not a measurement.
{"formula": "Rb2TlPuO6", "space_group": "I4/mmm", "property": "effective masses", "method": {"name": "r²SCAN without spin–orbit coupling or phonons, as the bare bands' conductivity masses, averaged over each edge's carriers at 300 K", "program": "The DFT code and BoltzTraP2 26.3.1", "known_error": "We have no test on magnets or on f bands, whose masses depend strongly on the functional."}, "notes": ["A carrier's mass is the harmonic mean over directions.", "The distance to the next band is the least at one k-point, among the states within 0.1 eV of the edge.", "The moments are held in their order, which a real crystal may have lost at 300 K. Another order, even of nearly the same energy, can halve or double a heavy mass.", "In reality an actinide's 5f bands are much changed by spin–orbit coupling and by correlation, which are left out, so the figures for any edge that is made of them are only a rough guide.", "The remaining notes are on the crystal's structure and ground state.", "A partly filled 5f shell has several states in r²SCAN, and a calculation can end in one that is up to 0.1 eV per atom above the lowest, with another gap and another ranking of the magnetic orders.", "r²SCAN puts the filled 5f levels of plutonium too high and the empty ones too low, so the real gap may be much wider than r²SCAN's, as it was by 1.5 to 2 eV in our tests of three dioxides.", "With spin–orbit coupling a gap in r²SCAN is usually too narrow, so it needn't be nearer the real one than the gap without.", "r²SCAN can choose the wrong magnetic order, or give one to a crystal that really has none."], "caution": "Some of these results are doubtful; see the notes after them.", "values": {"electron_mass_mₑ": 1.9, "electron_masses_by_direction_mₑ": {"in the ab plane": 7.8, "along c": 0.75}, "electron_density_of_states_mass_mₑ": 4.3, "effective_density_of_conduction_states_at_300_K_per_cm3": 2.3e+20, "distance_to_the_next_conduction_band_of_its_spin_eV": 0.23, "hole_mass_mₑ": 2.9, "hole_masses_by_direction_mₑ": {"in the ab plane": 4.6, "along c": 1.6}, "hole_density_of_states_mass_mₑ": 6.1, "effective_density_of_valence_states_at_300_K_per_cm3": 3.7e+20, "distance_to_the_next_valence_band_of_its_spin_eV": 0.01}, "structure": {"cell": {"a": 6.263, "c": 8.439}, "sites": [["Rb", "4d", 0, 0.5, 0.25], ["Tl", "2a", 0, 0, 0], ["Pu", "2b", 0, 0, 0.5], ["O", "4e", 0, 0, 0.2371], ["O", "8h", 0.285, 0.285, 0]], "relaxed_in": "r²SCAN", "starting_structure": "a calculated one from the Alexandria database"}, "ground_state": {"method": "r²SCAN", "program": "dft", "energy_above_hull_meV_per_atom": 1, "magnetic_order": "antiferromagnetic"}, "notes_on_the_results": {"notes": ["The gap of these bands, 1.62 eV, is well under HSE06's, 2.86, so their edges may be other states than the real ones, or have other shapes.", "The magnetic cell is twice as large as the crystal's primitive cell. That folds the bands, so the next band can be the same one, brought from another wavevector.", "The remaining notes are on the crystal's structure and ground state.", "The ground state's moments on plutonium are the spins alone, without the orbital moments that spin–orbit coupling brings. The real moments on plutonium, and their order, may be quite different, or they may vanish."]}, "run_times": {"this_property": ["r²SCAN single point with band energies, 5 runs (20 atoms, 108 k-points, spin-polarised): from 13 s (bands at 24 k-points) to 1.9 min (bands at 320 k-points) on 16 vCPUs (Intel Xeon), summing to 5.0 min.", "BoltzTraP2, band interpolation and Boltzmann transport (20 atoms, 26 bands, 376 irreducible k-points): 6 s on 4 vCPUs (AMD EPYC).", "Together these used 81 vCPU-minutes."]}}